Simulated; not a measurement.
{"formula": "Cs2Tl3Cl5", "space_group": "C2/m", "property": "orbital make-up of the electronic states", "method": {"name": "r²SCAN+rVV10, with Löwdin's projections of the states", "program": "our DFT code", "known_error": "In our tests on 61 crystals, our DFT code and VASP agreed within 0.05 eV on a centre and 1 point on a share nine times in ten, but another choice of orbitals often changes a share by 10 to 60% of itself, and typically moves a centre by 0.1 eV, or by 0.3 for an early metal's d and 0.7 for a metal's p."}, "notes": ["Our DFT code projects the states on free atoms' orbitals, made orthogonal by Löwdin's method, and our own script averages over energy, so counts and shares are approximate.", "A shell's centre is the mean energy of the middle 80% of its filled states, over all its element's atoms, and its marks are the means around their 10% and 90% points. Its count includes its share of the bonds, so a formally empty shell has one too.", "Energies are from the valence-band top, and states are counted down to −17 eV. A shell may have gaps between its marks, so its centre is a mean and needn't be a level. Weight in a distant band can pull a mark far out, and the centre too.", "The shares of the highest filled and the lowest empty state are means over any states that are degenerate with them. Those within 0.3 eV can differ, since a flatter band nearby can outweigh that state.", "The rest of the states lies in shells that aren't named, such as most elements' outer s, or in no orbital, as between the atoms. Most metals' empty p shells aren't projected on, so their neighbours' counts and shares take in part of that weight.", "The empty d shell of Cs isn't projected on, so the other atoms' shares take in part of that weight.", "These states are calculated without spin–orbit coupling, which would split Cs 5p and Tl 6p.", "The remaining notes are on the crystal's structure and ground state.", "Without spin–orbit coupling, the gap in r²SCAN+rVV10 of a halide of Tl or Pb is typically about 10% too narrow.", "With spin–orbit coupling a gap in r²SCAN+rVV10 is usually too narrow, so it needn't be nearer the real one than the gap without."], "values": {"filled_shells": {"Cs 5p": {"electrons_per_atom": 6.0, "centre_eV": -6.87, "lower_mark_eV": -7.0, "upper_mark_eV": -6.7}, "Tl 6s": {"electrons_per_atom": 1.9, "centre_eV": -3.31, "lower_mark_eV": -4.6, "upper_mark_eV": -0.2}, "Tl 6p": {"electrons_per_atom": 0.8, "centre_eV": null, "lower_mark_eV": null, "upper_mark_eV": -1.5}, "Cl 3p": {"electrons_per_atom": 5.6, "centre_eV": -1.64, "lower_mark_eV": -3.0, "upper_mark_eV": -0.6}}, "shares_within_0.3_eV_of_the_valence_band_top_percent": {"Cl 3p": 66, "Tl 6s": 31, "Tl 6p": 1, "the rest": 2}, "shares_within_0.3_eV_of_the_conduction_band_bottom_percent": {"Tl 6p": 78, "Cl 3p": 10, "Tl 6s": 1, "the rest": 11}, "shares_of_the_highest_filled_state_percent": {"Cl 3p": 65, "Tl 6s": 34, "the rest": 2}, "shares_of_the_lowest_empty_state_percent": {"Tl 6p": 78, "Cl 3p": 10, "the rest": 11}}, "structure": {"cell": {"a": 16.777, "b": 4.461, "c": 11.857, "beta": 126.5}, "sites": [["Cs", "4i", 0.1674, 0, 0.7657], ["Tl", "2a", 0, 0, 0], ["Tl", "4i", 0.3875, 0, 0.6307], ["Cl", "2d", 0, 0.5, 0.5], ["Cl", "4i", 0.2067, 0, 0.3051], ["Cl", "4i", 0.4036, 0, 0.0802]], "relaxed_in": "r²SCAN+rVV10", "starting_structure": "a calculated one from the Alexandria database"}, "ground_state": {"method": "r²SCAN+rVV10", "program": "our DFT code", "energy_above_hull_meV_per_atom": 52, "magnetic_order": "none"}, "notes_on_the_results": {"notes": ["Part of Tl 6p lies far down, among the s bands, which pull its lower mark down to −14.0 eV, and can pull its centre too, which comes out at −4.25 eV, so neither is given as a value.", "The highest energy at which Cs 5p holds most of the states is −6.62 eV, and the next band begins 1.85 eV above that."]}, "run_times": {"this_property": ["Our DFT code, r²SCAN+rVV10 single point with density of states (10 atoms, 6×6×6 k-mesh, 13×13×13 k-mesh for the density of states): 2.2 min on 16 vCPUs (Intel Xeon)."]}}